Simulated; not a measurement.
{"formula": "Ca2Mg7", "space_group": "R-3m", "property": "relaxed structure and formation energy", "method": {"name": "r²SCAN", "program": "dft", "known_error": "On alloys and other crystals with few anions or none in our tests, it missed measured formation enthalpies by 0.05 eV per atom and volumes by 1.5% on average. Its competing phases and elements may have used any of our builds. Put on one zero, their energies agreed within 0.13 meV per atom in nine of ten, but about one magnetic run in fifty ended in another state."}, "notes": ["A learned potential took the relaxation's first steps, and DFT finished it. No distortion of lower symmetry was looked for, except any that an order of spins or orbitals brings, so the crystal may be unstable against one.", "The hull is built from a list of measured and predicted phases of these elements, in the same method. Most of those were relaxed by a learned potential and then loosely by DFT, which in a few left the potential's cell as it was.", "The states at the Fermi level are averaged over about 0.1 eV.", "A label such as Ca1 counts that element's sites, in the structure's order.", "The formation energy is relative to fcc Ca and hcp Mg.", "Our list of phases has no other structure of this formula, so none was compared."], "structure": {"cell": {"a": 6.142, "c": 44.819}, "sites": [["Ca", "6c", 0, 0, 0.3486], ["Ca", "6c", 0, 0, 0.4439], ["Mg", "3a", 0, 0, 0], ["Mg", "6c", 0, 0, 0.1113], ["Mg", "6c", 0, 0, 0.222], ["Mg", "9d", 0.5, 0, 0.5], ["Mg", "18h", 0.1655, 0.8345, 0.7223]], "relaxed_in": "r²SCAN", "before_relaxation": {"source": "a calculated one from the Alexandria database", "space_group": "R-3m", "cell": {"a": 6.157, "c": 44.797}, "sites": [["Ca", "6c", 0, 0, 0.3487], ["Ca", "6c", 0, 0, 0.4446], ["Mg", "3a", 0, 0, 0], ["Mg", "6c", 0, 0, 0.1111], ["Mg", "6c", 0, 0, 0.2221], ["Mg", "9d", 0.5, 0, 0.5], ["Mg", "18h", 0.1652, 0.8348, 0.7221]]}}, "values": {"formation_energy_eV_per_atom": -0.06, "energy_above_hull_meV_per_atom": 28, "cohesive_energy_eV_per_atom": 1.85, "band_gap_eV": 0.0, "states_at_fermi_level_per_eV_per_atom": 0.52, "unenhanced_sommerfeld_coefficient_mJ_per_K2_per_mol_of_atoms": 1.22, "density_g_per_cm3": 1.7, "volume_Å3_per_atom": 27.11, "magnetic_order": "none", "dimensions_of_bonding": 3, "is_polar": false, "nearest_neighbours_Å": {"Mg–Mg": 3.05, "Ca–Mg": 3.55}, "neighbours": {"Ca1": "12 Mg (6 at 3.56, 3 at 3.61 and 3 at 3.64 Å) and 4 Ca (3 at 3.80 and 1 at 4.27 Å)", "Ca2": "18 Mg (6 at 3.55, 6 at 3.94 and 6 at 3.97 Å) and 1 Ca at 4.27 Å", "Mg1": "6 Mg at 3.07 Å and 6 Ca at 3.61 Å [icosahedron]", "Mg2 and Mg3": "9 Mg (6 at 3.05 to 3.07 and 3 at 3.55 Å) and 3 Ca at 3.55 Å", "Mg4": "8 Mg (4 at 3.05 and 4 at 3.07 Å) and 4 Ca at 3.97 Å [distorted icosahedron]", "Mg5": "7 Mg (3 at 3.05, 2 at 3.07 and 2 at 3.09 Å) and 5 Ca (2 at 3.56, 1 at 3.64 and 2 at 3.94 Å) [icosahedron]"}, "lowest_mixture_of_other_formulas": [{"formula": "CaMg2", "space_group": "P6_3/mmc", "share_of_atoms": 0.667, "formation_energy_eV_per_atom": -0.131, "structure_is_from": "the Materials Project"}, {"formula": "Mg", "share_of_atoms": 0.333}], "energy_above_that_mixture_meV_per_atom": 28}, "notes_on_the_results": {"notes": ["The relaxed crystal is itself among the listed phases, one from Alexandria.", "No lower state came from starting with parallel or opposed spins."]}, "run_times": {"relaxation_and_ground_state": ["The learned potential PET-MAD, first guess at the structure, which DFT may not use (18 atoms): 12 s on 4 vCPUs (AMD EPYC).", "r²SCAN single point, 4 runs (18 atoms): from 16 s (98 k-points, light settings) to 27 s (25 k-points, spin-polarised) on 4 vCPUs, summing to 78 s.", "r²SCAN single point, 8 runs: from 9 s (18 atoms, 100 k-points, spin-polarised, light settings) to 36 s (36 atoms, 64 k-points, spin-polarised, light settings) on 16 vCPUs (AMD EPYC), summing to 1.9 min.", "r²SCAN relaxation, 2 runs (18 atoms, 4 steps): 10 s (100 k-points) and 17 s (242 k-points) on 16 vCPUs (AMD EPYC).", "r²SCAN single point with band energies (18 atoms, 100 k-points, bands at 60 k-points): 13 s on 16 vCPUs (AMD EPYC).", "Together these used 48 vCPU-minutes."]}}